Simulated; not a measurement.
{"formula": "SrAuF6", "space_group": "P-1", "property": "electric field gradients and quadrupole couplings", "method": {"name": "r²SCAN", "program": "dft", "known_error": "These runs use the DFT code's usual PAW data, as the ground state did."}, "notes": ["The gradients are for atoms at rest. Vzz is the tensor's principal value of largest size. A coupling is the size of eQVzz/h, for the isotope's tabulated quadrupole moment Q (Stone, IAEA, INDC(NDS)-0833, 2021). A site's number counts its element's sites in the structure's order.", "Spin–orbit coupling is left out, which can move the gradients at and beside Au. In our tests it moved some heavy elements' by next to nothing, and Bi's in Bi₂Se₃ by over half.", "The gradients are those of the magnetic state, whose order, uneven filling of the orbitals or slight distortion can give a site a gradient or an asymmetry that the structure's symmetry forbids. Where it makes a site's atoms differ, the largest is given. An NQR line leaves out the hyperfine field of that order, which would split it.", "The remaining notes are on the crystal's structure and ground state.", "r²SCAN can choose the wrong magnetic order, or give one to a crystal that really has none."], "caution": "The crystal's structure or ground state is in some doubt; see the notes after the results.", "structure": {"cell": {"a": 4.471, "b": 4.907, "c": 6.111, "alpha": 99.79, "beta": 126.61, "gamma": 83.1}, "sites": [["Sr", "1a", 0, 0, 0], ["Au", "1g", 0, 0.5, 0.5], ["F", "2i", 0.1181, 0.5644, 0.2558], ["F", "2i", 0.2821, 0.1549, 0.5413], ["F", "2i", 0.4177, 0.7561, 0.8645]], "relaxed_in": "r²SCAN", "starting_structure": "a calculated one from the Alexandria database"}, "values": {"sites": {"Sr": {"Vzz_1e21_V_per_m2": -5.79, "asymmetry": 0.31, "isotope": "87Sr", "quadrupole_coupling_size_MHz": 42.7, "highest_NQR_line_MHz": 7.06}, "Au": {"Vzz_1e21_V_per_m2": -22.3, "asymmetry": 0.19, "Vzz_axis": "towards a neighbouring F", "isotope": "197Au", "quadrupole_coupling_size_MHz": 295, "highest_NQR_line_MHz": 148}, "F1": {"Vzz_1e21_V_per_m2": 24.0, "asymmetry": 0.17}, "F2": {"Vzz_1e21_V_per_m2": 24.0, "asymmetry": 0.18}, "F3": {"Vzz_1e21_V_per_m2": 15.2, "asymmetry": 0.29}}}, "ground_state": {"method": "r²SCAN", "program": "dft", "energy_above_hull_meV_per_atom": 26, "magnetic_order": "antiferromagnetic"}, "notes_on_the_results": {"notes": ["By Löwdin's projections in the DFT code, Au's d orbitals hold 8.54 electrons, and dxy + dx²−y² − (dxz + dyz)/2 − dz² is −0.48, with z along the axis of Vzz. These counts move charge from anions to cations, so they compare only between sites with like neighbours, and to about 0.03 electron. A positive imbalance makes Vzz more positive, but uneven p orbitals, which aren't counted, often outweigh it.", "The gradient at Au is less sure than the known error says. Those of linear gold(I) were 11 to 38% too small, and those of square-planar gold(III) up to 1.9 mm/s off, most of all where the measured one is near zero.", "The remaining notes are on the crystal's structure and ground state.", "The crystal's relaxation moved far from the starting structure.", "Without a U, the gap in r²SCAN of a compound with moments on an open d shell can be several times too narrow."]}, "run_times": {"this_property": ["r²SCAN single point with electric field gradients (16 atoms, 192 k-points, spin-polarised): 41 s on 16 vCPUs (Intel Xeon).", "r²SCAN single point (16 atoms, 192 k-points, spin-polarised): 27 s on 16 vCPUs (AMD EPYC).", "Together these used 18 vCPU-minutes."]}}